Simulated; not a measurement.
{"formula": "Ge3Sb4O12", "space_group": "I-43d", "property": "lattice thermal conductivity", "of": {"temperature_K": 600}, "method": {"name": "the phonons' Boltzmann equation with three-phonon, four-phonon and isotope scattering, and wave-like tunnelling between branches, on forces from r²SCAN", "program": "The DFT code, phono3py 4.13 and FourPhonon 1.3, with our own scripts for the force constants and the isotopes' scattering", "known_error": "In our test of r²SCAN near 300 K on 7 crystals with such strongly damped phonons, it was typically a factor of 1.4 from the measured value, and mostly too low. Our tests used an earlier version of our scripts."}, "notes": ["The crystal is taken as perfectly ordered, and any mixing of its elements on one kind of site, as in a solid solution, would usually lower the conductivity, and greatly if their masses differ widely.", "The conductivity is a mean over directions, for the perfect lattice as it is at 0 K, whether or not that survives to this temperature.", "The force constants were fitted to the forces in 38 randomly displaced supercells, with Born charges found by perturbation theory with r²SCAN.", "The strongest bonds set the cubic forces' share, which says little of a loosely held atom.", "The carriers' medians are weighted by the heat that each mode carries, and that of the free path needn't be the product of the other two. These medians follow whichever modes still carry the heat, so more scattering can raise them.", "Branches are counted from the lowest at each wavevector.", "The phonons' mesh has 125 wavevectors, and a listed mode's share of the heat is that of all its equivalent wavevectors together. The modes nearest Γ also stand for the longer waves that the mesh misses, so their shares, and those of the lowest frequencies, depend on the mesh.", "Tunnelling between branches is in the conductivity, and is left out of the shares of the heat and of the medians.", "The grains' walls are taken to scatter every phonon.", "Wavevectors q are in the reciprocal axes of the conventional cell.", "The values leave out spin–orbit coupling.", "The remaining notes are on the crystal's structure and ground state.", "The gap in r²SCAN is typically 20 to 30% too narrow, by our tests."], "caution": "Some of these results are doubtful; see the notes after them.", "values": {"conductivity_W_per_m_K": 1.6, "isotopically_pure_conductivity_W_per_m_K": 1.6, "conductivity_in_100_nm_grains_W_per_m_K": 1.3, "frequency_below_which_heat_is_carried_in_100_nm_grains_cm-1": {"50%": 37, "90%": 138}, "percent_of_heat_by_the_lowest_three_branches_in_100_nm_grains": 76, "lattice_thermal_diffusivity_mm2_per_s": 0.64, "isochoric_heat_capacity_MJ_per_m3_K": 2.47, "heat_carriers": {"median_free_path_nm": null, "median_speed_km_per_s": 2.3, "median_lifetime_ps": null, "percent_of_heat_capacity_that_carries_half_the_heat": null}, "frequency_below_which_heat_is_carried_cm-1": {"50%": 34, "90%": 102}, "percent_of_heat_by_frequency_cm-1": {"0 to 40": 66, "40 to 60": 16, "60 to 80": 4, "80 to 100": 3, "100 to 120": 2, "120 to 140": 2, "140 to 160": 1, "160 to 180": 1, "180 to 200": 1, "over 200": 4}, "percent_of_heat_by_branch": {"1": 29, "2": 33, "3": 21, "4": 1, "5": 0, "6": 0, "7 to 114": 16}, "modes_that_carry_the_most_heat": [{"branch": 2, "at": "q = (1/5, 1/5, 0)", "equivalent_wavevectors": 12, "frequency_cm-1": 25, "speed_km_per_s": 2.7, "lifetime_ps": null, "percent_of_heat": null}, {"branch": 1, "at": "q = (1/5, 1/5, 0)", "equivalent_wavevectors": 12, "frequency_cm-1": 22, "speed_km_per_s": 2.4, "lifetime_ps": null, "percent_of_heat": null}, {"branch": 3, "at": "q = (1/5, 1/5, 0)", "equivalent_wavevectors": 12, "frequency_cm-1": 35, "speed_km_per_s": 3.4, "lifetime_ps": null, "percent_of_heat": null}, {"branch": 2, "at": "q = (2/5, 1/5, 1/5)", "equivalent_wavevectors": 24, "frequency_cm-1": 38, "speed_km_per_s": 2.1, "lifetime_ps": null, "percent_of_heat": null}, {"branch": 3, "at": "q = (2/5, 1/5, 1/5)", "equivalent_wavevectors": 24, "frequency_cm-1": 56, "speed_km_per_s": 2.6, "lifetime_ps": null, "percent_of_heat": null}, {"branch": 1, "at": "q = (2/5, 1/5, 1/5)", "equivalent_wavevectors": 24, "frequency_cm-1": 37, "speed_km_per_s": 1.8, "lifetime_ps": null, "percent_of_heat": null}, {"branch": 1, "at": "q = (2/5, 0, 0)", "equivalent_wavevectors": 6, "frequency_cm-1": 33, "speed_km_per_s": 2.3, "lifetime_ps": null, "percent_of_heat": null}, {"branch": 2, "at": "q = (2/5, 0, 0)", "equivalent_wavevectors": 6, "frequency_cm-1": 33, "speed_km_per_s": 2.3, "lifetime_ps": null, "percent_of_heat": null}], "heat_capacity_weighted_anharmonic_linewidth_percent_of_frequency": 5.3, "cubic_forces_at_classical_thermal_displacements_percent_of_harmonic": 22, "four_phonon_percent_of_heat_carrying_phonons_scattering": 12, "tunnelling_percent_of_conductivity": 34}, "structure": {"cell": {"a": 10.553}, "sites": [["Ge", "12a", 0.375, 0, 0.25], ["Sb", "16c", 0.0979, 0.0979, 0.0979], ["O", "48e", 0.0337, 0.1189, 0.6786]], "relaxed_in": "r²SCAN", "starting_structure": "a calculated one from the Materials Project"}, "ground_state": {"method": "r²SCAN", "program": "dft", "energy_above_hull_meV_per_atom": 8, "magnetic_order": "none"}, "notes_on_the_results": {"notes": ["The isotopes' scattering is by Tamura's formula, with each atom's density of modes from our own sum over 8,771 wavevectors, in place of phono3py's widths. The Boltzmann equation's time includes two further solutions that were made as checks.", "The conductivity may not be converged, since in the relaxation-time approximation it changes by 11% between a coarser mesh of phonons and this one.", "In a piezoelectric crystal single modes' lifetimes are sensitive to the dynamical quadrupoles, which are left out. So the listed modes have no lifetimes or shares of the heat, and only the speed is given for the carriers.", "The conductivity would be 10% higher without four-phonon scattering, and unchanged in the relaxation-time approximation.", "Our own correction for the longest sound waves, which phono3py's mesh samples poorly, gives 16% of the conductivity.", "Tunnelling isn't calculated again for the mean values without four-phonon scattering, with one isotope of each element and in grains, but is held at 0.54 W/(m K).", "By the fitted force constants, the lowest optical mode at Γ is 65 cm⁻¹, with 60% of its kinetic energy on Sb, 26% on O and 14% on Ge; and the lowest mode of the waves that double the cell, at N, is 48 cm⁻¹, moving the atoms mostly across the wavevector, with 62% of its kinetic energy on Sb, 19% on O and 18% on Ge.", "At 600 K its phonons are strongly damped. Heat then also shifts their frequencies, which is left out, and can change the value by a third or more.", "A separate calculation of its harmonic spectrum, by frozen waves, found no imaginary mode at its own wavevectors."]}, "run_times": {"this_property": ["Drawing of randomly displaced supercells: 3 s on 4 vCPUs (AMD EPYC).", "r²SCAN single point, 42 runs: from 17 s (114 atoms, 2 k-points) to 68 s (190 atoms, 4 k-points) on 16 vCPUs (AMD EPYC), summing to 23 min.", "r²SCAN DFPT permittivity and Born charges with their ground state (38 atoms, 3×3×3 k-mesh, further k-points of its own for the field's response): 40 s on 16 vCPUs (AMD EPYC).", "phono3py and FourPhonon, phonon Boltzmann transport with three-phonon scattering and randomly sampled four-phonon processes, after a fit of force constants to given forces (38 atoms, 125 three-phonon q-points): 3.3 min on 16 vCPUs (AMD EPYC).", "Together these used 7.1 vCPU-hours."]}}